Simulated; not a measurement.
{"formula": "Nb4AuC2As", "space_group": "P-6m2", "property": "optical response and colour of a metal", "method": {"name": "r²SCAN", "program": "dft", "known_error": "In our tests on 21 metals, its reflectance near 633 nm missed the measured one by 4 percentage points in the median, but by 19 to 28 in copper, TiN and AuAl₂, and in an earlier test by 38 in VN."}, "notes": ["The spectrum is that of independent particles, without local fields or spin–orbit coupling. The free electrons' damping isn't calculated, but taken as 0.1 eV. The transitions between bands are smeared by 0.1 eV, and their lifetimes, which would smooth peaks and dips, are left out.", "A reflectance is a flat surface's at normal incidence, and the colour is that of its mirror reflection in daylight. They and ε are means over polarisations. The film is free-standing and has that mean ε, and the sunlight is AM1.5G. The sphere is far smaller than the wavelength, and a value for a range is a mean over photon energy. The dip is the lowest clear local minimum from 390 to 750 nm, and its place is only rough.", "The lowest plasmon is taken as the first energy at which ε₁ rises through zero with an ε₂ under 2, or under 5 if that zero is sharp. The strongest peak of energy loss can lie far higher. Over 8 eV ε₁ often grazes zero, so the plasmon can be many eV wide, and another zero could have counted. Its energy hasn't been tested against measurement."], "values": {"unscreened_plasma_energy_of_free_electrons_eV": 3.27, "least_unscreened_plasma_energy_over_polarisations_eV": 2.7, "polarisation_of_plasmon_and_onset": "across c", "lowest_plasmon_eV": 19.83, "interband_onset_eV": null, "reflectance_percent": {"450 nm": 51, "550 nm": 49, "633 nm": 55, "650 nm": 57}, "permittivity_at_633_nm": {"ε1": -2.2, "ε2": 20}, "dip_in_reflectance": {"wavelength_nm": 510, "reflectance_percent": 47}, "interband_ε2": {"0.5 eV": 49, "0.75 eV": 55, "1 eV": 52, "1.25 eV": 44, "1.5 eV": 33, "2 eV": 18, "3 eV": 17, "5 eV": 9.2}, "plasmonic_quality_−ε1/ε2_at_633_nm": 0.11, "colour_CIELAB": {"L*": 76, "a*": 5, "b*": 0, "C*": 5}, "sunlight_absorbed_by_an_opaque_piece_percent": 42, "daylight_through_a_10_nm_film_percent": 25, "width_of_hyperbolic_range_eV": 0.0, "absorption_of_a_small_sphere_in_water_um2_per_um3": {"400 to 700 nm": 13, "700 to 1350 nm": 3.9}, "mean_interband_ε2_from_800_to_2500_nm": 47}, "structure": {"cell": {"a": 3.276, "c": 12.66}, "sites": [["Nb", "2g", 0, 0, 0.3534], ["Nb", "2h", "1/3", "2/3", 0.1728], ["Au", "1a", 0, 0, 0], ["C", "2i", "2/3", "1/3", 0.259], ["As", "1d", "1/3", "2/3", 0.5]], "relaxed_in": "r²SCAN", "starting_structure": "a calculated one from the Open Quantum Materials Database"}, "ground_state": {"method": "r²SCAN", "program": "dft", "energy_above_hull_meV_per_atom": 16, "magnetic_order": "none"}, "notes_on_the_results": {"notes": ["The free electrons' plasma energy is 3.27 eV (3.5 across c and 2.7 along c). The plasmon is given for light polarised across c, where the crystal conducts best. That polarisation's ε₁ first rises through zero at 0.59 eV, but with an ε₂ of 45 that is too damped to count as a plasmon. The lowest zero that is sharp, or has little loss, is the plasmon at 19.83 eV.", "Up to 8 eV, the mean ε₂ of the transitions between bands has a local peak of 12 at 6.6 eV. For light polarised across c, the ε₂ of the transitions between bands is already over 1 at 0.3 eV, the lowest energy that is looked at, so no onset is given. A clear window, in which it stays under 1 just above the plasmon, is looked for only where the plasmon lies under 5 eV.", "The absorption of a small sphere of it in water has no strong, clear peak between 0.5 and 5 eV, but rises to 52 μm² per μm³ by 5 eV. The sphere's plasmon needs ε₁ near −3.5 and a small ε₂.", "From 5.53 eV to 6.57 eV, ε₁ is negative for one polarisation and positive for another, and that is the widest of several such stretches. But to count as hyperbolic it has to be larger in size than ε₂ in both, and no such range is 0.05 eV wide. Within that stretch it comes nearest at 6.26 eV, where ε is −1.3 + 9.6i across c and 1.5 + 11i along c."]}, "run_times": {"this_property": ["r²SCAN single point with independent-particle optics (8 atoms, 676 k-points, 106 bands, k·p interpolation between the k-points): 87 s on 4 vCPUs (AMD EPYC)."]}}